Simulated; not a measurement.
{"formula": "Nd2CdGe2", "space_group": "P4/mbm", "property": "vacancy", "of": {"defect": "Ge vacancy", "charge": 0}, "method": {"name": "r²SCAN supercell, relaxed in a fixed cell", "program": "our DFT code", "known_error": "In 25 pure metals the vacancy's energy was 0.3 eV from the measured one on average and up to 1.1 eV off; no alloy or metallic compound was checked, and of magnetic compounds only two oxides, whose O vacancies were 0.3 and 0.9 eV too high."}, "notes": ["It is in a supercell of 60 atoms that repeats every 10.6 Å.", "Its cell was run without spin, so no moment was looked for.", "The 4f electrons of Nd are held in the core, so their moments are left out, and their number can't change beside a vacancy.", "In the compound the chemical potential of Ge is at most its element's, and wherever it is lower, the vacancy costs less by as much.", "The remaining notes are on the crystal's structure and ground state.", "Nd is calculated as trivalent, with its 4f electrons held in the core, so their moment and levels are left out. Its PAW file is pslibrary's, regenerated with an added f projector that was set by agreement with VASP."], "structure": {"cell": {"a": 7.492, "c": 4.344}, "sites": [["Nd", "4g", 0.1799, 0.6799, 0], ["Cd", "2b", 0, 0, 0.5], ["Ge", "4h", 0.3815, 0.8815, 0.5]], "relaxed_in": "r²SCAN", "starting_structure": "a calculated one from the Materials Project"}, "values": {"formation_energy_with_its_atom_put_in_its_element_eV": 2.0, "the_same_with_no_atom_moved_eV": 2.08, "element_as": "Ge (space group Fd-3m)", "change_of_net_moment_without_4f_moments_muB": null}, "ground_state": {"method": "r²SCAN", "program": "our DFT code", "energy_above_hull_meV_per_atom": 0, "magnetic_order_without_4f_moments": "none"}, "notes_on_the_results": {"notes": ["Relaxing moves the nearest atoms: 1 Ge by 0.13 Å inwards; 2 Cd by 0.04 Å outwards.", "A learned potential (PET-OMat) gave DFT its first guess, and found no other low minimum by pushing the atoms around this vacancy."]}, "run_times": {"this_property": ["The learned potential PET-OMat, relaxations of a supercell with a vacancy (59 atoms, 1 defect position): 22 s on 16 vCPUs (AMD EPYC).", "Our DFT code, r²SCAN relaxation in a fixed cell, 2 runs (18 k-points): 64 s (59 atoms, 5 steps) and 64 s (60 atoms, 4 steps) on 16 vCPUs (AMD EPYC).", "Our DFT code, r²SCAN single point, 2 runs (10 atoms): 14 s (108 k-points) and 25 s (576 k-points) on 4 vCPUs (AMD EPYC).", "Our DFT code, r²SCAN single point, 2 runs (59 atoms): 48 s (18 k-points) and 3.0 min (96 k-points) on 16 vCPUs (AMD EPYC).", "Together these used 1.7 vCPU-hours.", "Its runs, timed or not, include those on the perfect crystal, but not any shared ones behind its element's energy."]}}